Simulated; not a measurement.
{"formula": "Y2C2Te", "space_group": "C2/c", "property": "plasma frequency and Fermi velocity", "method": {"name": "r²SCAN", "program": "The DFT code and BoltzTraP2 26.3.1", "known_error": "In our tests on 28 metals, its plasma frequencies missed the measured ones by 13% in the median and were mostly too high, most of all in the magnets Fe and FeSn, at 1.7 and 2.6 times the measured."}, "notes": ["BoltzTraP2 interpolated the bands from 861 irreducible k-points. The sums over the Fermi surface are at 300 K, without spin–orbit coupling. The plasma frequency is Drude's, unscreened. All electrons are taken to have one mean free path λ, which isn't calculated. Correlations that make electrons heavier are left out."], "values": {"plasma_frequency_eV": 1.76, "rms_fermi_velocity_1e5_m_per_s": 3.53, "resistivity_times_mean_free_path_1e-16_ohm_m2": 61.2, "lowest_plasma_frequency_eV": 1.07, "highest_plasma_frequency_eV": 2.08, "resistivity_times_mean_free_path_along_best_axis_1e-16_ohm_m2": 45.8, "resistivity_times_mean_free_path_along_worst_axis_1e-16_ohm_m2": 140}, "structure": {"cell": {"a": 14.152, "b": 4.143, "c": 7.04, "beta": 101.73}, "sites": [["Y", "8f", 0.1528, 0.1825, 0.1396], ["C", "8f", 0.2302, 0.3732, 0.5363], ["Te", "4e", 0, 0.7086, 0.25]], "relaxed_in": "r²SCAN", "starting_structure": "a calculated one from the Alexandria database"}, "ground_state": {"method": "r²SCAN", "program": "dft", "energy_above_hull_meV_per_atom": 29, "magnetic_order": "none"}, "notes_on_the_results": {"notes": ["The plasma frequency is 2.08 eV at 3° from the normal to the ab plane, 1.96 along b and 1.07 at 3° from a, with a root mean square of 1.76. On their own k-mesh, these sums have 0.19 states per eV and atom at the Fermi level.", "The resistivity times λ is 45.8 × 10⁻¹⁶ Ω m² at 3° from the normal to the ab plane, 50.0 along b and 140 at 3° from a, with a harmonic mean of 61.2.", "The remaining notes are on the crystal's structure and ground state.", "The crystal lies 29 meV per atom above another structure of this formula, one from our own calculations in space group Cmcm."]}, "run_times": {"this_property": ["r²SCAN single point with band energies, 5 runs (10 atoms, 240 k-points): from 10 s (bands at 121 k-points) to 21 s (bands at 861 k-points) on 16 vCPUs (AMD EPYC), summing to 78 s.", "BoltzTraP2, band interpolation and Boltzmann transport, 3 runs (10 atoms, 4 bands): from 3 s (121 irreducible k-points) to 4 s (861 irreducible k-points) on 4 vCPUs (Intel Xeon), summing to 10 s.", "Together these used 21 vCPU-minutes."]}}